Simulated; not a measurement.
{"formula": "La4PCl5", "space_group": "C2/m", "property": "plasma frequency and Fermi velocity", "method": {"name": "r²SCAN+rVV10", "program": "The DFT code and BoltzTraP2 26.3.1", "known_error": "In our tests on 28 metals, its plasma frequencies missed the measured ones by 13% in the median and were mostly too high, most of all in the magnets Fe and FeSn, at 1.7 and 2.6 times the measured."}, "notes": ["BoltzTraP2 interpolated the bands from 4521 irreducible k-points. The sums over the Fermi surface are at 300 K, without spin–orbit coupling. The plasma frequency is Drude's, unscreened. All electrons are taken to have one mean free path λ, which isn't calculated. Correlations that make electrons heavier are left out."], "caution": "Some of these results are doubtful; see the notes after them.", "values": {"plasma_frequency_eV": 2.05, "rms_fermi_velocity_1e5_m_per_s": 3.5, "resistivity_times_mean_free_path_1e-16_ohm_m2": 49.1, "lowest_plasma_frequency_eV": 0.69, "highest_plasma_frequency_eV": 3.36, "resistivity_times_mean_free_path_along_best_axis_1e-16_ohm_m2": 19.6, "resistivity_times_mean_free_path_along_worst_axis_1e-16_ohm_m2": 220}, "structure": {"cell": {"a": 18.236, "b": 4.139, "c": 8.26, "beta": 108.28}, "sites": [["La", "4i", 0.1596, 0, 0.1048], ["La", "4i", 0.5039, 0, 0.2365], ["P", "2a", 0, 0, 0], ["Cl", "2c", 0, 0, 0.5], ["Cl", "4i", 0.3319, 0, 0.1496], ["Cl", "4i", 0.326, 0, 0.6416]], "relaxed_in": "r²SCAN+rVV10", "starting_structure": "a calculated one from the Open Quantum Materials Database"}, "ground_state": {"method": "r²SCAN+rVV10", "program": "dft", "energy_above_hull_meV_per_atom": 27, "magnetic_order": "none"}, "notes_on_the_results": {"notes": ["The plasma frequency is 3.36 eV along b, 0.87 at 9° from c and 0.69 at 9° from the normal to the bc plane, with a root mean square of 2.05. On their own k-mesh, these sums have 0.39 states per eV and atom at the Fermi level.", "The resistivity times λ is 19.6 × 10⁻¹⁶ Ω m² along b, 179 at 6° from a and 220 at 6° from the normal to the ab plane, with a harmonic mean of 49.1.", "Its free electrons move almost only along one direction. Such a metal often opens a gap by a Peierls distortion, which needs a larger cell or less symmetry than the relaxation allows."]}, "run_times": {"this_property": ["r²SCAN+rVV10 single point with band energies, 10 runs (10 atoms, 160 k-points): from 10 s (bands at 86 k-points) to 3.9 min (bands at 2,260 k-points) on 16 vCPUs (Intel Xeon), summing to 13 min.", "BoltzTraP2, band interpolation and Boltzmann transport, 4 runs (10 atoms, 4 bands): from 2 s (205 irreducible k-points) to 9 s (1,513 irreducible k-points) on 4 vCPUs (Intel Xeon), summing to 17 s.", "BoltzTraP2, band interpolation and Boltzmann transport (10 atoms, 4 bands, 4,521 irreducible k-points): 48 s on 32 vCPUs (AMD EPYC).", "Together these used 3.8 vCPU-hours."]}}